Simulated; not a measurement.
{"formula": "InAlAs2", "space_group": "I-42d", "property": "point defect", "of": {"defect": "Mg on In's site"}, "method": {"name": "DD-RSH-CAM supercell at one k-point, with the atoms held where r²SCAN+rVV10 left them after a search in PBEsol, and corrected for its size", "program": "VASP 6.6.1, with our DFT code for the band gap and the permittivities, and pydefect 0.10.1 for the correction", "known_error": "Four deep acceptors' levels were 0.4 to 1.2 eV deeper than measured."}, "notes": ["Charges from +1 to −1 were calculated, in a supercell of 48 atoms whose images lie 11.0 Å apart. There, at one mean-value k-point, away from Γ, VASP relaxed six defect structures with PBEsol, and then, with r²SCAN+rVV10, the best at each charge that the defect held. A relaxation stops, often at its first step in the second functional, once it is predicted to gain under 4 meV more in the first or 8 meV in the second, and that gain is counted. One that runs out of steps may have up to 50 meV left. The size correction (after Kumagai and Oba) uses a static permittivity of 12.2 to 12.3 by axis.", "Only the nearest neighbours are listed, so longer bonds may be left out.", "A shallow level's depth isn't the hybrid's own, since the model takes its mass and permittivity from the study in r²SCAN.", "The remaining notes are on the crystal's structure and ground state.", "The gap in r²SCAN+rVV10 is typically 20 to 30% too narrow, by our tests."], "caution": "Some of these results are doubtful; see the notes after them.", "values": {"host_band_gap_eV": 1.79, "stable_charges": [0, -1], "transition_levels": [{"charges": "0/-1", "above_valence_band_eV": 0.04, "below_conduction_band_eV": 1.76, "kind": "shallow acceptor"}]}, "structure": {"cell": {"a": 5.871, "c": 11.689}, "sites": [["In", "4a", 0, 0, 0], ["Al", "4b", 0, 0, 0.5], ["As", "8d", 0.2761, 0.25, 0.125]], "relaxed_in": "r²SCAN+rVV10", "starting_structure": "a calculated one from the Alexandria database"}, "ground_state": {"method": "r²SCAN+rVV10", "program": "our DFT code", "energy_above_hull_meV_per_atom": 0, "magnetic_order": "none"}, "notes_on_the_results": {"notes": ["VASP then ran DD-RSH-CAM on two of the defect's structures and on the perfect cell, with the atoms held. Those are the states that were stable in r²SCAN or might become so, and the hybrid hasn't tested any other charge. The valence-band top is the perfect cell's highest level, moved by r²SCAN's step from its k-point to the true top, and the gap of 1.8 eV is DD-RSH-CAM's by our DFT code. DD-RSH-CAM's share of exact exchange falls from 100% at short range to 10% at long range, which is the inverse of the crystal's electronic permittivity, and is half way between at 0.4 Å.", "As the Fermi level rises through the gap, the defect's charge goes from 0 to −1. (0/−1) is shallow: no deeper state of its hole was found, and a hydrogen-like model with a calculated band mass of 0.39 free-electron masses binds it by roughly 0.035 eV. No positive state was found to be stable in the gap.", "Counting from the valence-band top, the study from r²SCAN+rVV10's energies, in HSE06's gap of 1.6 eV, has (0/−1) shallow, about 0.035 eV from the valence-band top by a hydrogen-like model.", "At a charge of −1, it has 4 As at 2.57 Å, where In had 4 As at 2.63 Å.", "In DD-RSH-CAM some of the charge is in a band at a charge of 0, so that state is left out.", "These further numbers aren't settled. A state at a charge of 0 isn't counted, since some of the charge is in a band. If it is counted, then by DD-RSH-CAM's own states, at 0 and −1, (0/−1) lies 0.22 eV above the valence-band top. The energy of so spread a hole depends on the cell. At its one k-point, the perfect crystal's highest filled level lies 0.15 eV below the valence-band top, and the hole gains up to 0.18 eV by exchange with itself.", "The remaining notes are on the crystal's structure and ground state.", "An estimate puts this formula's other structure higher. It rests on a stored DFT result in our DFT code's r²SCAN, shifted by a fit to the scale of our DFT code's r²SCAN+rVV10. Only the shift depends on a structure that a learned potential relaxed."]}, "run_times": {"this_property": ["Our DFT code, r²SCAN DFPT permittivity and Born charges with their ground state (8 atoms, 147 k-points, 8×8×8 k-mesh for the density and further k-points of its own for the field's response): 35 s on 16 vCPUs (AMD EPYC).", "Our DFT code, RPA@r²SCAN dielectric matrix at one q-point with its ground state (8 atoms, 4 k-points, 840 empty bands, 150 eV screening cutoff): 10 s on 16 vCPUs (AMD EPYC).", "Our DFT code, DD-RSH-CAM single point (8 atoms, 75 k-points): 41 s on 16 vCPUs (AMD EPYC).", "Our DFT code, DD-RSH-CAM's screened stand-in single point with band energies (8 atoms, 75 k-points, bands at 3 k-points): 46 s on 16 vCPUs (AMD EPYC).", "Our DFT code, r²SCAN single point, 2 runs (8 atoms): 7 s (75 k-points) and 9 s (200 k-points) on 4 vCPUs (AMD EPYC).", "Our DFT code, r²SCAN single point with band energies, 3 runs (8 atoms): from 5 s (5×5×5 k-mesh, bands at 4 k-points) to 12 s (75 k-points, bands at 49 k-points) on 4 vCPUs (AMD EPYC), summing to 26 s.", "Our DFT code, HSE06 single point with band energies (8 atoms, 75 k-points, bands at 3 k-points): 39 s on 16 vCPUs (AMD EPYC).", "Our DFT code, r²SCAN DFPT Γ-point phonons, permittivity and Born charges with their ground state (8 atoms, 147 k-points, 8×8×8 k-mesh for the density and further k-points of its own for the field's response): 49 s on 16 vCPUs (AMD EPYC).", "pydefect, finite-size charge corrections, 6 runs: 2 s each on 4 vCPUs (Intel Xeon), summing to 12 s.", "Its runs, timed or not, include those on the perfect crystal, and the semilocal search for the defect's structures."]}}